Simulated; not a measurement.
{"formula": "BaYAgS3", "space_group": "Cmcm", "property": "Bader charges", "method": {"name": "r²SCAN, with Bader's analysis of the density", "program": "our DFT code", "known_error": "In our tests on over 100 crystals, our DFT code's and VASP's mean charges of an element differed by 0.01 e in the median, and by about 0.3 e at most, in perchlorates, where our DFT code's match a calculation with all the electrons."}, "notes": ["Sites are numbered by element in the order of the structure's list, and are given only where an element's atoms differ by 0.05 e or more.", "A Bader charge is not an oxidation state: in a salt it's usually smaller, and in an alloy it also counts how the atoms share the space.", "Our own script averages the atoms' charges, and gives any maximum of the density on a bond between two like atoms of a non-metal or metalloid to those atoms.", "The remaining notes are on the crystal's structure and ground state.", "r²SCAN puts Cu's and Ag's filled d levels too high, so such a compound's gap is typically 0.6 to 1.1 eV too narrow, and can close."], "values": {"mean_charges_e": {"Ag": 0.22, "Ba": 1.51, "Y": 2.03, "S": -1.25}, "charges_of_unlike_sites_e": {"S1": -1.21, "S2": -1.27}, "mean_basin_volumes_Å3": {"Ag": 19.0, "Ba": 26.4, "Y": 14.5, "S": 28.9}}, "structure": {"cell": {"a": 4.129, "b": 13.731, "c": 10.35}, "sites": [["Ag", "4c", 0, 0.4682, 0.25], ["Ba", "4c", 0, 0.7462, 0.25], ["Y", "4a", 0, 0, 0], ["S", "4c", 0, 0.076, 0.25], ["S", "8f", 0, 0.3666, 0.05]], "relaxed_in": "r²SCAN", "starting_structure": "a calculated one from the Open Quantum Materials Database"}, "ground_state": {"method": "r²SCAN", "program": "our DFT code", "energy_above_hull_meV_per_atom": 0, "magnetic_order": "none"}, "notes_on_the_results": {"notes": ["The remaining notes are on the crystal's structure and ground state.", "The crystal's relaxation began in space group Pnma with 24 atoms in the primitive cell, and ended within 0.03 Å of the higher symmetry of space group Cmcm."]}, "run_times": {"this_property": ["Our DFT code, r²SCAN single point with Bader charges (12 atoms, 144 k-points): 23 s on 4 vCPUs (AMD EPYC)."]}}